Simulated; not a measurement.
{"formula": "BaYCoMnO5", "space_group": "P4mm", "property": "plasma frequency and Fermi velocity", "method": {"name": "r²SCAN+U (U = 2.3 eV on Co and 1.7 eV on Mn)", "program": "The DFT code and BoltzTraP2 26.3.1", "known_error": "In our tests on 28 metals, its plasma frequencies missed the measured ones by 13% in the median and were mostly too high, most of all in the magnets Fe and FeSn, at 1.7 and 2.6 times the measured."}, "notes": ["BoltzTraP2 interpolated the bands from 1352 irreducible k-points. The sums over the Fermi surface are at 300 K, without spin–orbit coupling. The plasma frequency is Drude's, unscreened. All electrons are taken to have one mean free path λ, which isn't calculated. Correlations that make electrons heavier are left out.", "These figures depend on the U, and this method can leave a real Mott insulator metallic.", "These are the figures of the magnetic order that is given, and can change much with that order.", "The remaining notes are on the crystal's structure and ground state.", "r²SCAN+U can choose the wrong magnetic order, or give one to a crystal that really has none.", "With a U, an order of the d orbitals can distort a crystal far more than it really does."], "caution": "Some of these results are doubtful; see the notes after them.", "structure": {"cell": {"a": 3.899, "c": 7.587}, "sites": [["Ba", "1a", 0, 0, 0], ["Y", "1a", 0, 0, 0.4823], ["Co", "1b", 0.5, 0.5, 0.2537], ["Mn", "1b", 0.5, 0.5, 0.7241], ["O", "1b", 0.5, 0.5, 0.9886], ["O", "2c", 0.5, 0, 0.3067], ["O", "2c", 0.5, 0, 0.6778]], "relaxed_in": "r²SCAN+U (U = 2.3 eV on Co and 1.7 eV on Mn)", "starting_structure": "a calculated one from the Materials Project"}, "values": {"plasma_frequency_eV": 2.3, "rms_fermi_velocity_1e5_m_per_s": 4.85, "resistivity_times_mean_free_path_1e-16_ohm_m2": 46.3, "lowest_plasma_frequency_eV": 0.05, "highest_plasma_frequency_eV": 2.82, "resistivity_times_mean_free_path_along_best_axis_1e-16_ohm_m2": 30.9, "resistivity_times_mean_free_path_along_worst_axis_1e-16_ohm_m2": null, "spin_polarisation_of_current_percent": 9}, "ground_state": {"method": "r²SCAN+U", "program": "dft", "energy_above_hull_meV_per_atom": 39, "magnetic_order": "ferrimagnetic", "kind_of_order_is_decided_in_this_method": false}, "notes_on_the_results": {"notes": ["The plasma frequency is 2.82 eV in the ab plane and 0.05 along c, with a root mean square of 2.30.", "The resistivity times λ is 30.9 × 10⁻¹⁶ Ω m² in the ab plane and 63000 along c, with a harmonic mean of 46.3. A product of over 999 isn't given as a value, since it is only rough, and the k-mesh's noise can make it far too low.", "The mean plasma frequency is 1.70 eV for the majority spin and 1.56 eV for the minority spin, which add in squares. In these sums the two spins have 0.08 and 0.03 states per eV and atom, with root-mean-square velocities of 4.28 and 5.94 × 10⁵ m/s. With one relaxation time, the current's spin polarisation is 9%, in favour of the majority spin.", "A plasma frequency under 0.2 eV may be mostly the k-mesh's noise.", "The remaining notes are on the crystal's structure and ground state.", "The crystal's relaxation began in space group Cmm2 with 18 atoms in the primitive cell, and ended within 0.03 Å of the higher symmetry of space group P4mm.", "Another structure of this formula, one from the Materials Project in space group P4/nmm, lies 30 meV per atom below the crystal.", "The crystal comes out as a metal with its U, which suits insulators: a U favours moments, and an order of charges or orbitals that would open a gap can be missed."]}, "run_times": {"this_property": ["r²SCAN+U single point with band energies, 6 runs (9 atoms, 800 k-points, spin-polarised): from 48 s (bands at 196 k-points) to 59 s (bands at 676 k-points) on 16 vCPUs (AMD EPYC), summing to 5.2 min.", "BoltzTraP2, band interpolation and Boltzmann transport, 3 runs (9 atoms, 2 bands): from 3 s (196 irreducible k-points) to 8 s (1,352 irreducible k-points) on 4 vCPUs (AMD EPYC), summing to 15 s.", "Together these used 84 vCPU-minutes."]}}